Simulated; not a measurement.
{"formula": "Ta2PdSe2S4", "space_group": "C2/m", "property": "orbital make-up of the electronic states", "method": {"name": "r²SCAN+rVV10, with Löwdin's projections of the states", "program": "our DFT code", "known_error": "In our tests on 61 crystals, our DFT code and VASP agreed within 0.05 eV on a centre and 1 point on a share nine times in ten, but another choice of orbitals often changes a share by 10 to 60% of itself, and typically moves a centre by 0.1 eV, or by 0.3 for an early metal's d and 0.7 for a metal's p."}, "notes": ["Our DFT code projects the states on free atoms' orbitals, made orthogonal by Löwdin's method, and our own script averages over energy, so counts and shares are approximate.", "A shell's centre is the mean energy of the middle 80% of its filled states, over all its element's atoms, and its marks are the means around their 10% and 90% points. Its count includes its share of the bonds, so a formally empty shell has one too.", "Energies are from the Fermi level, and states are counted down to −12 eV, or −17 for Ta 5d, Se 4p and S 3p. A shell may have gaps between its marks, so its centre is a mean and needn't be a level. Weight in a distant band can pull a mark far out, and the centre too.", "Densities of states are of both spins, and are converged to about 5%, except beside narrow peaks and in dips. Those at the Fermi level are averaged over about 0.1 eV, so beside a steep edge they take in its tail.", "The rest of the states lies in shells that aren't named, such as most elements' outer s, or in no orbital, as between the atoms. Most metals' empty p shells aren't projected on, so their neighbours' counts and shares take in part of that weight.", "These states are calculated without spin–orbit coupling, which would split Se 4p and Ta 5d."], "values": {"filled_shells": {"Pd 4d": {"electrons_per_atom": 8.9, "centre_eV": -3.5, "lower_mark_eV": -5.6, "upper_mark_eV": -1.7}, "Ta 5d": {"electrons_per_atom": 3.7, "centre_eV": null, "lower_mark_eV": null, "upper_mark_eV": -1.7}, "Se 4p": {"electrons_per_atom": 4.3, "centre_eV": -3.38, "lower_mark_eV": -5.8, "upper_mark_eV": -1.4}, "S 3p": {"electrons_per_atom": 4.4, "centre_eV": -3.7, "lower_mark_eV": -6.1, "upper_mark_eV": -1.5}}, "states_at_the_fermi_level_per_eV_per_atom": 0.15, "mean_states_per_eV_per_atom_in_ranges_from_the_fermi_level": {"−1.5 to 0 eV": 0.27, "−0.3 to 0 eV": 0.082, "0 to 0.3 eV": 0.16, "0 to 1.5 eV": 0.34}, "shares_at_the_fermi_level_percent": {"Ta 5d": 55, "Se 4p": 15, "S 3p": 15, "Pd 4d": 4, "the rest": 10}, "states_at_the_fermi_level_per_eV_per_atom_of_its_element": {"Pd 4d": 0.061, "Ta 5d": 0.38, "Se 4p": 0.11, "S 3p": 0.052}}, "structure": {"cell": {"a": 12.204, "b": 3.308, "c": 10.013, "beta": 114.87}, "sites": [["Pd", "2a", 0, 0, 0], ["Ta", "4i", 0.3171, 0, 0.705], ["Se", "4i", 0.0041, 0, 0.2476], ["S", "4i", 0.2097, 0, 0.1269], ["S", "4i", 0.3336, 0, 0.4544]], "relaxed_in": "r²SCAN+rVV10", "starting_structure": "a calculated one, made by putting other elements into a structure from the Materials Project or the Crystallography Open Database and relaxing it with the learned potential PET-OMat"}, "ground_state": {"method": "r²SCAN+rVV10", "program": "our DFT code", "energy_above_hull_meV_per_atom": 0, "magnetic_order": "none"}, "notes_on_the_results": {"notes": ["Part of Ta 5d lies far down, among the s bands, which pull its lower mark down to −10.9 eV, and can pull its centre too, which comes out at −4.20 eV, so neither is given as a value.", "Within 1.5 eV of the Fermi level the density of states, per eV and atom and averaged over about 0.1 eV, is highest (0.75) at the lower end of that range. Within 1.5 eV of the Fermi level it is lowest (0.060) at −0.25 eV."]}, "run_times": {"this_property": ["Our DFT code, r²SCAN+rVV10 single point with density of states (9 atoms, 11×11×11 k-mesh, 21×21×21 k-mesh for the density of states): 1.7 min on 16 vCPUs (AMD EPYC)."]}}